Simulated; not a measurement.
{"material": "ZnO with Cd on 8.33% of the cation sites, as a (0001) film at -3% biaxial strain", "wanted": "its permittivity, stiffness and piezoelectric constants", "series": ["ZnO with 4 X on cation sites, in a cell of 48 formula units, as a film at -3% strain: the element X changes", "ZnO with 4 Cd on cation sites, in a cell of 48 formula units, as a film: the strain changes", "ZnO with n Cd on cation sites, in a cell of 48 formula units, as a film at -3% strain: the number n changes"], "method": "Plane-wave PAW DFT in our DFT code, at 0 K, in a neutral periodic cell of 48 formula units, Zn44Cd4O48, with a smooth cutoff centred at 570 eV (510 in HSE06). Structures were searched with the learned potential PET-MAD, and relaxed on the forces of r²SCAN+rVV10. The cations are in one fixed quasi-random arrangement. The film is a bulk cell with no surfaces, whose plane is held at this strain from the same composition's stress-free wurtzite phase (positive is tensile). Its height is free. Values in r²SCAN, PBEsol and LDA are each relaxed again in that functional, on its own lattice. Gaps are between the last filled and the first empty level on four k-points that include Γ, after a search for lower electronic states, and HSE06's are on the r²SCAN+rVV10 structures. Optical permittivities and Born charges are by perturbation theory, on k-points that our DFT code refines. The ions' harmonic response, the stiffness and the Berry phases are by finite differences on a shifted 2×2×2 k-mesh.", "definitions": "Permittivities are relative and at fixed strain, stiffnesses are at fixed field, and piezoelectric constants are the proper ones. All are those of one domain, with no part from moving walls, hopping defects or a change of phase. Axis 3 is c, from a cation to the anion that it bonds along c, and the tensors are averaged about it. d33f = e33/C33 and e31f = e31 − e33·C13/C33 are a clamped film's, kt² = e33²/(e33² + ε₀·ε33·C33), and the sound speed is the longitudinal one at open circuit. Stiffnesses are the slopes of the stress in the strained state, and C13 is that of σ3. The effective polar frequency is that at which one vibration with all the Born charges' strength would give the ions' part of the permittivity. The shifts are means along axis 3, for a field or a strain along it, and linearity is tested only there. Coordinations are Hoppe's effective ones.", "known_errors": ["Mean errors of r²SCAN+rVV10 against measurements at room temperature, with marks that were set beforehand: undoped wurtzites' stiffness, 5% on 15 values (mark 10%); undoped wurtzites' piezoelectric constants, 17% on 6 values (mark 20%); undoped wurtzites' static permittivity, 8% on 5 values (mark 15%); d33 in wurtzite alloys other than AlScN, 57% on 4 values (mark 30%), which misses; their gain in d33, 37% on 6 changes with doping (mark 50%); wurtzites' optical permittivity, 12% on 11 values (mark 10%) and 37% on 5 changes with doping (mark 50%), which misses.", "For ZnO and its alloys alone, the sizes were off by these amounts: static permittivity +12 to +18% (2 values); constants e +9 to +43% (3 values); constants d +71 to +122% (2 values); stiffness −19 to +14% (5 values); optical permittivity +13 to +20% (7 values).", "Most alloys' measured values are films' or resonators', and laboratories differ by up to about half, so that error may not all be the method's. Strained films, GaN's piezoelectric constants and hosts other than AlN, GaN and ZnO weren't checked against measurements.", "Against denser k-meshes, in three alloys, the semilocal permittivities, stiffnesses and e33 moved by 0.2% at most, and the shears' e by under 2%.", "In 8 polar cells VASP, along our DFT code's patterns of shifts, differed on average by 12.6% in the ions' part of ε33, 1.2% in e33 and 0.3% in C33.", "In 12 nitride alloys, the standard deviation between two or three quasi-random arrangements was 0 to 8% in e33, 1 to 12% in d33f and 0 to 5% in ε33."], "doubts": ["Some of these results are doubtful; see the notes after them."], "phases": {"wurtzite": {"static_permittivity_33": {"r²SCAN+rVV10": 9.29, "r²SCAN": 9.4, "PBEsol": 10.83, "LDA": 10.08}, "static_permittivity_11": {"r²SCAN+rVV10": 8.75, "r²SCAN": 8.76, "PBEsol": 10.31, "LDA": 9.67}, "optical_permittivity_33": {"r²SCAN+rVV10": 4.81, "r²SCAN": 4.74, "PBEsol": 5.87, "LDA": 5.63}, "optical_permittivity_11": {"r²SCAN+rVV10": 4.57, "r²SCAN": 4.5, "PBEsol": 5.75, "LDA": 5.47}, "e33_C_per_m2": {"r²SCAN+rVV10": 1.02, "r²SCAN": 0.96, "PBEsol": 0.96, "LDA": 1.04}, "e31_C_per_m2": {"r²SCAN+rVV10": -0.86, "r²SCAN": -0.85, "PBEsol": -0.87, "LDA": -0.9}, "e15_C_per_m2": {"r²SCAN+rVV10": -0.68, "r²SCAN": -0.64, "PBEsol": -0.63, "LDA": -0.67}, "d33f_pm_per_V": {"r²SCAN+rVV10": 3.72, "r²SCAN": 3.56, "PBEsol": 3.62, "LDA": 3.56}, "e31f_C_per_m2": {"r²SCAN+rVV10": -1.35, "r²SCAN": -1.29, "PBEsol": -1.32, "LDA": -1.39}, "thickness_coupling_kt2_percent": {"r²SCAN+rVV10": 4.4, "r²SCAN": 4.0, "PBEsol": 3.5, "LDA": 4.0}, "C33_GPa": {"r²SCAN+rVV10": 275, "r²SCAN": 270, "PBEsol": 265, "LDA": 292}, "C11_GPa": {"r²SCAN+rVV10": 203, "r²SCAN": 204, "PBEsol": 196, "LDA": 212}, "C12_GPa": {"r²SCAN+rVV10": 137, "r²SCAN": 134, "PBEsol": 129, "LDA": 143}, "C13_GPa": {"r²SCAN+rVV10": 131, "r²SCAN": 126, "PBEsol": 123, "LDA": 139}, "C44_GPa": {"r²SCAN+rVV10": 27, "r²SCAN": 29, "PBEsol": 28, "LDA": 30}, "sound_speed_along_c_km_per_s": {"r²SCAN+rVV10": 6.88, "r²SCAN": 6.84, "PBEsol": 6.74, "LDA": 6.96}, "gap_eV": {"r²SCAN+rVV10": 0.99, "r²SCAN": 1.03, "PBEsol": 0.51, "LDA": 0.59, "HSE06": 2.3}, "lattice_constants_A": {"r²SCAN+rVV10": [3.159, 5.4], "r²SCAN": [3.169, 5.411], "PBEsol": [3.162, 5.413], "LDA": [3.121, 5.353]}, "what_explains_them_in_r²SCAN+rVV10": {"c_over_a": 1.709, "mean_u": 0.3642, "least_and_most_buckling_of_a_column_A": [0.64, 0.77], "volume_per_cation_site_A3": 23.33, "density_g_per_cm3": 6.071, "by_element": {"Zn": {"coordination": 4.0, "bond_A": 1.952, "bader_charge_e": 1.29, "born_charge_11_33_e": [2.06, 2.2], "shift_against_O_pm_per_MV_per_cm": 0.26, "shift_against_O_pm_per_percent_of_strain": 1.07}, "Cd": {"coordination": 4.0, "bond_A": 2.148, "bader_charge_e": 1.21, "born_charge_11_33_e": [2.16, 2.31], "shift_against_O_pm_per_MV_per_cm": 0.29, "shift_against_O_pm_per_percent_of_strain": 2.08}, "O": {"coordination": 3.9, "bond_A": 1.96, "bader_charge_e": -1.28, "born_charge_11_33_e": [-2.07, -2.21]}}, "mean_stress_in_the_plane_GPa": -6.3, "effective_polar_frequency_11_33_per_cm": [408, 421], "ions'_part_of_the_permittivity_33": {"linear": 4.48, "between fields of ±1 MV/cm": 4.48}, "with_the_ions_clamped": {"e33_C_per_m2": -0.73, "C33_GPa": 356}, "ions'_part_of_e33_C_per_m2": {"linear": 1.75, "between strains of ±0.5%": 1.76}}}}, "changes": {"from": "ZnO with Cd on 8.33% of the cation sites, as a (0001) film at 0% biaxial strain", "the wurtzite phase's static permittivity along c": {"r²SCAN+rVV10": -0.58, "r²SCAN": -0.59, "PBEsol": -0.57, "LDA": -0.54, "methods_agree_on_the_sign": "yes"}, "the wurtzite phase's e33, in C/m²": {"r²SCAN+rVV10": -0.35, "r²SCAN": -0.34, "PBEsol": -0.32, "LDA": -0.31, "methods_agree_on_the_sign": "yes"}, "the wurtzite phase's d33 with its plane clamped, in pm/V": {"r²SCAN+rVV10": -2.83, "r²SCAN": -2.72, "PBEsol": -2.65, "LDA": -2.46, "methods_agree_on_the_sign": "yes"}, "the wurtzite phase's thickness coupling kt², in %": {"r²SCAN+rVV10": -4.9, "r²SCAN": -4.5, "PBEsol": -3.9, "LDA": -4.0, "methods_agree_on_the_sign": "yes"}, "the wurtzite phase's C33, in GPa": {"r²SCAN+rVV10": 66, "r²SCAN": 62, "PBEsol": 61, "LDA": 67, "methods_agree_on_the_sign": "yes"}}, "r²SCAN+rVV10_structure_of_the_wurtzite_phase": {"cell_A": [[9.477, 0.0, 0.0], [0.0, 10.943, 0.0], [0.0, 0.0, 10.8]], "fractional_positions": {"Zn": "0.9984 0.0024 0.9998; 0.1650 0.2496 0.9988; 0.0016 0.1677 0.2509; 0.1631 0.4167 0.2459; 0.9961 0.9998 0.4989; 0.1622 0.2513 0.5006; 0.9999 0.1669 0.7484; 0.1608 0.4155 0.7556; 0.9975 0.5011 0.9997; 0.1637 0.7496 0.0001; 0.0009 0.6665 0.2497; 0.1640 0.9162 0.2438; 0.9956 0.4996 0.5003; 0.1613 0.7511 0.4980; 0.0016 0.6646 0.7483; 0.1600 0.9149 0.7549; 0.3322 0.9998 0.9986; 0.5012 0.2447 0.0049; 0.3295 0.1683 0.2464; 0.5017 0.4124 0.2433; 0.5050 0.2469 0.4931; 0.3307 0.1662 0.7532; 0.3286 0.5030 0.0066; 0.5000 0.7502 0.9943; 0.3310 0.6712 0.2472; 0.4994 0.9207 0.2436; 0.5004 0.7540 0.5061; 0.3288 0.6735 0.7538; 0.5037 0.9171 0.7548; 0.6686 0.0013 0.9994; 0.8330 0.2495 0.9989; 0.6701 0.1649 0.2496; 0.8369 0.4121 0.2497; 0.6719 0.9977 0.4987; 0.8339 0.2485 0.4994; 0.6683 0.1618 0.7475; 0.8375 0.4141 0.7504; 0.6714 0.5018 0.0008; 0.8352 0.7519 0.9945; 0.8368 0.9197 0.2483; 0.6737 0.4958 0.5021; 0.8380 0.7516 0.5048; 0.6693 0.6690 0.7477; 0.8356 0.9182 0.7497", "Cd": "0.3331 0.9999 0.5035; 0.5017 0.4107 0.7603; 0.3346 0.5005 0.4975; 0.6666 0.6700 0.2575", "O": "0.0005 0.0042 0.1798; 0.1645 0.2512 0.1791; 0.9993 0.1649 0.4321; 0.1504 0.4116 0.4249; 0.0004 0.0015 0.6804; 0.1670 0.2509 0.6826; 0.9994 0.1675 0.9294; 0.1653 0.4173 0.9364; 0.9977 0.5014 0.1803; 0.1640 0.7497 0.1799; 0.9976 0.6642 0.4312; 0.1515 0.9124 0.4235; 0.0000 0.4992 0.6811; 0.1639 0.7526 0.6796; 0.0003 0.6656 0.9292; 0.1640 0.9165 0.9356; 0.3304 0.0021 0.1811; 0.5014 0.2439 0.1846; 0.3307 0.1815 0.4257; 0.5177 0.4107 0.4246; 0.3310 0.9966 0.7020; 0.4991 0.2329 0.6733; 0.3331 0.1679 0.9342; 0.4983 0.4161 0.9579; 0.3330 0.5014 0.1893; 0.4881 0.7575 0.1728; 0.3340 0.6850 0.4269; 0.5150 0.9119 0.4234; 0.3199 0.5073 0.6950; 0.4987 0.7509 0.6873; 0.3309 0.6671 0.9345; 0.5014 0.9190 0.9350; 0.6694 0.9999 0.1798; 0.8352 0.2472 0.1799; 0.6715 0.1624 0.4305; 0.8351 0.4128 0.4302; 0.6680 0.9960 0.6800; 0.8326 0.2487 0.6812; 0.6666 0.1673 0.9292; 0.8339 0.4153 0.9309; 0.6712 0.4891 0.1793; 0.8469 0.7579 0.1739; 0.6680 0.6661 0.4551; 0.8347 0.9134 0.4294; 0.6796 0.5041 0.6814; 0.8373 0.7523 0.6855; 0.6677 0.6667 0.9307; 0.8338 0.9191 0.9300"}}, "notes_on_the_results": {"doubts": ["In PBEsol and LDA the wurtzite phase's gap is under 0.6 eV, where a functional's error in the gap can weigh heavily on the responses."]}, "run_times": ["one phase's search with PET-MAD, and its r²SCAN+rVV10 relaxations in our DFT code, 2 runs (96 atoms): 58 to 135 s each on 8 vCPUs (AMD EPYC).", "one phase's r²SCAN+rVV10 relaxations in our DFT code as a clamped film, with starts and steps from PET-MAD (96 atoms): 83 s on 8 vCPUs (AMD EPYC).", "r²SCAN+rVV10 relaxations and responses to fields and strains, for 1 phase, in our DFT code (96 atoms): 114 s on one H100.", "the phases relaxed again in r²SCAN, in our DFT code, with steps from PET-MAD (96 atoms): 110 s on 8 vCPUs (Intel Xeon).", "r²SCAN relaxations and responses to fields and strains, for 1 phase, in our DFT code (96 atoms): 2,456 s on 16 vCPUs (AMD EPYC).", "the phases relaxed again in PBEsol, in our DFT code, with steps from PET-MAD (96 atoms): 87 s on 8 vCPUs (Intel Xeon).", "PBEsol relaxations and responses to fields and strains, for 1 phase, in our DFT code (96 atoms): 1,829 s on 16 vCPUs (AMD EPYC).", "the phases relaxed again in LDA, in our DFT code, with steps from PET-MAD (96 atoms): 62 s on 8 vCPUs (AMD EPYC).", "LDA relaxations and responses to fields and strains, for 1 phase, in our DFT code (96 atoms): 3,064 s on 16 vCPUs (Intel Xeon).", "HSE06 single points in our DFT code, with a search for lower electronic states (96 atoms): 12 s on one H100."]}